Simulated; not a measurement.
{"formula": "Ba2UBe2As4", "space_group": "C2/m", "property": "magnetic ground state among collinear orders", "method": {"name": "r²SCAN", "program": "dft", "known_error": "On compounds of Ce, Yb and the actinides in our tests, it told rightly whether a magnet has a net moment or is an antiferromagnet in 29 of 41, and gave moments to 30 of 43 that have no magnetic order. Its competing phases and elements may have used any of our builds. Put on one zero, their energies agreed within 0.13 meV per atom in nine of ten, but about one magnetic run in fifty ended in another state."}, "notes": ["The moments are spins alone, and a site's is that within a sphere whose radius is about 0.4 of its atom's shortest bond.", "A label such as As2 counts that element's sites, in the structure's order.", "The values with spin–orbit coupling rest on a further run, with no atom moved and the spins started along c. All the others leave it out. A small change in an actinide's spin doesn't show that the coupling matters little.", "The polarisation is averaged over about 0.1 eV.", "A partly filled 5f shell has several states in r²SCAN, and a calculation can end in one that is up to 0.1 eV per atom above the lowest, with another gap and another ranking of the magnetic orders. In our tests, r²SCAN's volumes for metals with moments on uranium ran from 4% too small to 7% too large.", "The moments on uranium are the spins alone, without the orbital moment, which opposes the spin and is usually as large or larger. The real moments on uranium, and their order, may be quite different, and in many such metals they vanish.", "r²SCAN can give a metal moments that are too large, or that the real one lacks, and can choose the wrong order."], "caution": "Some of these results are doubtful; see the notes after them.", "structure": {"cell": {"a": 15.195, "b": 4.093, "c": 7.648, "beta": 110.64}, "sites": [["Ba", "4i", 0.1353, 0, 0.5738], ["U", "2a", 0, 0, 0], ["Be", "4i", 0.3252, 0, 0.0197], ["As", "4i", 0.2041, 0, 0.1571], ["As", "4i", 0.4761, 0, 0.2401]], "relaxed_in": "r²SCAN", "starting_structure": "a calculated one from the Alexandria database"}, "values": {"magnetic_order": "ferromagnetic", "kind_of_order_is_decided_in_this_method": false, "net_moment_μB_per_formula_unit": 2.0, "magnetisation_T": 0.1, "site_moments_μB": {"U": 2.02, "As2": -0.05}, "spin_polarisation_at_fermi_level_percent": 99, "with_spin_orbit": {"sizes_of_spin_moments_μB": {"U": 1.85}, "net_spin_moment_μB_per_formula_unit": 1.87}, "without_it_on_the_same_k_points": {"sizes_of_spin_moments_μB": {"U": 2.02}, "net_spin_moment_μB_per_formula_unit": 1.99}, "list_of_orders": [{"order": "parallel spins", "energy_meV_per_magnetic_atom": 0}, {"order": "spins opposed in none of the U–U pairs at 4.09 Å, none at 7.65 Å and all at 7.87 Å", "energy_meV_per_magnetic_atom": 3.2}, {"order": "spins opposed in none of the U–U pairs at 4.09 Å, all at 7.65 Å and all at 7.87 Å", "energy_meV_per_magnetic_atom": 4.4}, {"order": "spins opposed in none of the U–U pairs at 4.09 Å, all at 7.65 Å and none at 7.87 Å", "energy_meV_per_magnetic_atom": 4.9}, {"order": "spins opposed in all of the U–U pairs at 4.09 Å, all at 7.65 Å and half at 7.87 Å", "energy_meV_per_magnetic_atom": 47}]}, "ground_state": {"method": "r²SCAN", "program": "dft", "energy_above_hull_meV_per_atom": 14}, "notes_on_the_results": {"notes": ["By their coarse meshes of k-points, the list's energies can be several meV off.", "The magnetic order is undecided, since the lowest states are too close to rank with confidence. One of them has opposed spins and no net moment, and the values are for another.", "This is the lowest state found from eight collinear starts. The list's distances and energies, per U, are from rougher runs with fewer k-points, on the structure relaxed from parallel spins. With the full k-points, and relaxed only where that promised a gain, the best other state lies 2.2 meV per U higher. The list leaves out further states, from +48 up.", "The minority spin has a gap of 0.78 eV, with the Fermi level within 0.05 eV of its upper edge. DFT can miss strong correlation in the 5f bands of uranium, so the real states at the Fermi level may be quite different."]}}